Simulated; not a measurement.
{"formula": "Y3Pd3Al8", "space_group": "Immm", "property": "optical response and colour of a metal", "method": {"name": "r²SCAN", "program": "dft", "known_error": "In our tests on 21 metals, its reflectance near 633 nm missed the measured one by 4 percentage points in the median, but by 19 to 28 in copper, TiN and AuAl₂, and in an earlier test by 38 in VN."}, "notes": ["The spectrum is that of independent particles, without local fields or spin–orbit coupling. The free electrons' damping isn't calculated, but taken as 0.1 eV. The transitions between bands are smeared by 0.1 eV, and their lifetimes, which would smooth peaks and dips, are left out.", "A reflectance is a flat surface's at normal incidence, and the colour is that of its mirror reflection in daylight. They and ε are means over polarisations. The film is free-standing and has that mean ε, and the sunlight is AM1.5G. The sphere is far smaller than the wavelength, and a value for a range is a mean over photon energy. The dip is the lowest clear local minimum from 390 to 750 nm, and its place is only rough.", "The lowest plasmon is taken as the first energy at which ε₁ rises through zero with an ε₂ under 2, or under 5 if that zero is sharp. The strongest peak of energy loss can lie far higher. Over 8 eV ε₁ often grazes zero, so the plasmon can be many eV wide, and another zero could have counted. Its energy hasn't been tested against measurement."], "structure": {"cell": {"a": 4.305, "b": 9.914, "c": 12.22}, "sites": [["Y", "2a", 0, 0, 0], ["Y", "4i", 0, 0, 0.3123], ["Pd", "2d", 0.5, 0, 0.5], ["Pd", "4h", 0, 0.2106, 0.5], ["Al", "8l", 0, 0.2839, 0.1211], ["Al", "8l", 0, 0.3663, 0.3366]], "relaxed_in": "r²SCAN", "starting_structure": "a calculated one from the Alexandria database"}, "values": {"unscreened_plasma_energy_of_free_electrons_eV": 3.14, "least_unscreened_plasma_energy_over_polarisations_eV": 2.74, "polarisation_of_plasmon_and_onset": "along a", "lowest_plasmon_eV": 14.44, "interband_onset_eV": null, "reflectance_percent": {"450 nm": 52, "550 nm": 54, "633 nm": 60, "650 nm": 61}, "permittivity_at_633_nm": {"ε1": -5.5, "ε2": 22}, "dip_in_reflectance": {"wavelength_nm": 460, "reflectance_percent": 52}, "interband_ε2": {"0.5 eV": 39, "0.75 eV": 35, "1 eV": 42, "1.25 eV": 38, "1.5 eV": 35, "2 eV": 21, "3 eV": 17, "5 eV": 7.3}, "plasmonic_quality_−ε1/ε2_at_633_nm": 0.24, "colour_CIELAB": {"L*": 79, "a*": 3, "b*": 3, "C*": 4}, "sunlight_absorbed_by_an_opaque_piece_percent": 41, "daylight_through_a_10_nm_film_percent": 24, "width_of_hyperbolic_range_eV": 0.0, "absorption_of_a_small_sphere_in_water_um2_per_um3": {"400 to 700 nm": 14, "700 to 1350 nm": 3.9}, "mean_interband_ε2_from_800_to_2500_nm": 38}, "ground_state": {"method": "r²SCAN", "program": "dft", "energy_above_hull_meV_per_atom": 52, "magnetic_order": "none"}, "notes_on_the_results": {"notes": ["The free electrons' plasma energy is 3.14 eV (3.3 along a, 3.3 along b and 2.7 along c). The plasmon is given for light polarised along a, where the crystal conducts best. That polarisation's ε₁ first rises through zero at 0.60 eV, but with an ε₂ of 36 that is too damped to count as a plasmon. The lowest zero that is sharp, or has little loss, is the plasmon at 14.44 eV.", "Up to 8 eV, the mean ε₂ of the transitions between bands has a local peak of 42 at 1.0 eV. For light polarised along a, the ε₂ of the transitions between bands is already over 1 at 0.3 eV, the lowest energy that is looked at, so no onset is given. A clear window, in which it stays under 1 just above the plasmon, is looked for only where the plasmon lies under 5 eV.", "The absorption of a small sphere of it in water has no strong, clear peak between 0.5 and 5 eV, but rises to 73 μm² per μm³ by 5 eV. The sphere's plasmon needs ε₁ near −3.5 and a small ε₂.", "From 2.49 eV to 2.91 eV, ε₁ is negative for one polarisation and positive for another, and that is the widest of several such stretches. But to count as hyperbolic it has to be larger in size than ε₂ in both, and no such range is 0.05 eV wide. Within that stretch it comes nearest at 2.84 eV, where ε is 0.78 + 16i along a, −0.23 + 18i along b and −4.3 + 17i along c."]}, "run_times": {"this_property": ["r²SCAN single point with independent-particle optics (14 atoms, 288 k-points, 144-point k-mesh for the optics, 163 bands, k·p interpolation between the k-points): 41 s on 16 vCPUs (AMD EPYC)."]}}